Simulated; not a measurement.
{"formula": "FrKPo4", "space_group": "P4/mmm", "property": "band gap", "method": {"name": "HSE06, without phonons or spin–orbit coupling", "program": "dft", "known_error": "In our tests HSE06 closed several narrow gaps, of up to 0.3 eV, and an optical one of 0.75 eV. A zero can also be false where the real crystal has a lower symmetry."}, "notes": ["The calculation keeps the crystal's symmetry, so it could miss a gap that needs orbitals or charges to order, or atoms to pair.", "The remaining notes are on the crystal's structure and ground state.", "Nearly all the compounds of Fr and Po from which the hull is built are copies of like elements' compounds, so a missing competing phase is likelier than usual."], "values": {"band_gap_eV": 0.0, "band_gap_with_spin_orbit_eV": null}, "structure": {"cell": {"a": 4.687, "c": 12.232}, "sites": [["Fr", "1a", 0, 0, 0], ["K", "1d", 0.5, 0.5, 0.5], ["Po", "4i", 0, 0.5, 0.2681]], "relaxed_in": "r²SCAN+rVV10", "starting_structure": "a guess, made by putting other elements into another crystal's structure, with its cell estimated from like compounds, by learned potentials and a fit to DFT's volumes"}, "ground_state": {"method": "r²SCAN+rVV10", "program": "dft", "energy_above_hull_meV_per_atom": 46, "band_gap_eV": 0.0, "band_gap_with_spin_orbit_eV": 0.0, "magnetic_order": "none"}, "notes_on_the_results": {"notes": ["HSE06 with spin–orbit coupling wasn't run, since so plain a metal would have no gap with it either.", "The remaining notes are on the crystal's structure and ground state.", "Spin–orbit coupling takes the ground state's density of states at the Fermi level from 0.32 to 0.39 per eV per atom."]}, "run_times": {"this_property": ["HSE06 single point with band energies (6 atoms, 64 k-points, bands at 9 k-points): 45 s on 32 vCPUs (Intel Xeon)."]}}